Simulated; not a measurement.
{"formula": "NbRh2Pd2", "space_group": "Cmcm", "property": "orbital make-up of the electronic states", "method": {"name": "r²SCAN, with Löwdin's projections of the states", "program": "our DFT code", "known_error": "In our tests on 61 crystals, our DFT code and VASP agreed within 0.05 eV on a centre and 1 point on a share nine times in ten, but another choice of orbitals often changes a share by 10 to 60% of itself, and typically moves a centre by 0.1 eV, or by 0.3 for an early metal's d and 0.7 for a metal's p."}, "notes": ["Our DFT code projects the states on free atoms' orbitals, made orthogonal by Löwdin's method, and our own script averages over energy, so counts and shares are approximate.", "A shell's centre is the mean energy of the middle 80% of its filled states, over all its element's atoms, and its marks are the means around their 10% and 90% points. Its count includes its share of the bonds, so a formally empty shell has one too.", "Energies are from the Fermi level, and states are counted down to −12 eV, or −17 for Nb 4d. A shell may have gaps between its marks, so its centre is a mean and needn't be a level. Weight in a distant band can pull a mark far out, and the centre too.", "Densities of states are of both spins, and are converged to about 5%, except beside narrow peaks and in dips. Those at the Fermi level are averaged over about 0.1 eV, so beside a steep edge they take in its tail.", "The rest of the states lies in shells that aren't named, such as most elements' outer s, or in no orbital, as between the atoms. Most metals' empty p shells aren't projected on, so their neighbours' counts and shares take in part of that weight."], "structure": {"cell": {"a": 3.896, "b": 19.568, "c": 3.889}, "sites": [["Nb", "4c", 0, 0.1552, 0.25], ["Rh", "4c", 0, 0.3516, 0.25], ["Rh", "4c", 0, 0.7499, 0.25], ["Pd", "4c", 0, 0.5512, 0.25], ["Pd", "4c", 0, 0.9467, 0.25]], "relaxed_in": "r²SCAN", "starting_structure": "a calculated one from the Alexandria database"}, "values": {"filled_shells": {"Nb 4d": {"electrons_per_atom": 4.0, "centre_eV": -3.14, "lower_mark_eV": -5.3, "upper_mark_eV": -0.8}, "Rh 4d": {"electrons_per_atom": 8.2, "centre_eV": -2.88, "lower_mark_eV": -5.0, "upper_mark_eV": -0.7}, "Pd 4d": {"electrons_per_atom": 9.3, "centre_eV": -3.03, "lower_mark_eV": -5.0, "upper_mark_eV": -1.0}}, "states_at_the_fermi_level_per_eV_per_atom": 0.73, "mean_states_per_eV_per_atom_in_ranges_from_the_fermi_level": {"−1.5 to 0 eV": 1.16, "−0.3 to 0 eV": 0.98, "0 to 0.3 eV": 0.65, "0 to 1.5 eV": 0.62}, "shares_at_the_fermi_level_percent": {"Rh 4d": 51, "Pd 4d": 31, "Nb 4d": 9, "the rest": 9}, "states_at_the_fermi_level_per_eV_per_atom_of_its_element": {"Nb 4d": 0.33, "Rh 4d": 0.94, "Pd 4d": 0.57}}, "ground_state": {"method": "r²SCAN", "program": "our DFT code", "energy_above_hull_meV_per_atom": 54, "magnetic_order": "none"}, "notes_on_the_results": {"notes": ["Within 1.5 eV of the Fermi level the density of states, per eV and atom and averaged over about 0.1 eV, is highest (1.89) at −1.35 eV. Within 1.5 eV of the Fermi level it is lowest (0.47) at +0.50 eV."]}, "run_times": {"this_property": ["Our DFT code, r²SCAN single point with density of states (10 atoms, 9×9×9 k-mesh, 17×17×17 k-mesh for the density of states): 1.9 min on 16 vCPUs (Intel Xeon)."]}}